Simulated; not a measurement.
{"formula": "La8InGa2", "space_group": "Immm", "property": "Bader charges", "method": {"name": "r²SCAN, with Bader's analysis of the density", "program": "our DFT code", "known_error": "In our tests on over 100 crystals, our DFT code's and VASP's mean charges of an element differed by 0.01 e in the median, and by about 0.3 e at most, in perchlorates, where our DFT code's match a calculation with all the electrons."}, "notes": ["Sites are numbered by element in the order of the structure's list, and are given only where an element's atoms differ by 0.05 e or more.", "A Bader charge is not an oxidation state: in a salt it's usually smaller, and in an alloy it also counts how the atoms share the space.", "Our own script averages the atoms' charges, and gives any maximum of the density on a bond between two like atoms of a non-metal or metalloid to those atoms.", "Electrons between the atoms, as in an electride, count as an atom's unless the density has a maximum there."], "values": {"mean_charges_e": {"La": 0.63, "In": -1.69, "Ga": -1.67}, "charges_of_unlike_sites_e": {"La1": 0.44, "La2": 0.55, "La3": 0.76}, "mean_basin_volumes_Å3": {"La": 30.0, "In": 39.6, "Ga": 32.5}}, "structure": {"cell": {"a": 5, "b": 8.861, "c": 15.545}, "sites": [["La", "4g", 0, 0.3327, 0], ["La", "4i", 0, 0, 0.1525], ["La", "8l", 0, 0.2237, 0.344], ["In", "2b", 0, 0.5, 0.5], ["Ga", "4j", 0.5, 0, 0.305]], "relaxed_in": "r²SCAN", "starting_structure": "a calculated one from the Alexandria database"}, "ground_state": {"method": "r²SCAN", "program": "our DFT code", "energy_above_hull_meV_per_atom": 75, "magnetic_order": "none"}, "run_times": {"this_property": ["Our DFT code, r²SCAN single point with Bader charges (11 atoms, 300 k-points): 35 s on 16 vCPUs (Intel Xeon)."]}}